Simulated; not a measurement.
{"formula": "SrCaW2O8", "space_group": "I-4m2", "property": "electric field gradients and quadrupole couplings", "method": {"name": "r²SCAN", "program": "dft", "known_error": "In our tests on 74 crystals, 83 quadrupole couplings of various elements lay typically 10% from the measured ones, and within 25% four times in five, though small ones can be far off."}, "notes": ["The gradients are for atoms at rest. Vzz is the tensor's principal value of largest size. A coupling is the size of eQVzz/h, for the isotope's tabulated quadrupole moment Q (Stone, IAEA, INDC(NDS)-0833, 2021). A site's number counts its element's sites in the structure's order.", "Spin–orbit coupling is left out, which can move the gradients at and beside W. In our tests it moved some heavy elements' by next to nothing, and Bi's in Bi₂Se₃ by over half.", "We haven't compared a gradient at W1 and W2 with measurement, so the known error doesn't cover it.", "The remaining notes are on the crystal's structure and ground state.", "In a wide-gap oxide of Ti, V, Nb, Ta, Mo or W, the gap in r²SCAN is typically 0 to 15% below the measured edge of absorption, by our tests."], "structure": {"cell": {"a": 7.539, "c": 6.753}, "sites": [["Sr", "2a", 0, 0, 0], ["Ca", "2c", 0, 0.5, 0.25], ["W", "2b", 0, 0, 0.5], ["W", "2d", 0, 0.5, 0.75], ["O", "8i", 0.1882, 0, 0.6594], ["O", "8i", 0.3168, 0, 0.0849]], "relaxed_in": "r²SCAN", "starting_structure": "a calculated one from the Alexandria database"}, "values": {"sites": {"Sr": {"Vzz_1e21_V_per_m2": 6.4, "asymmetry": 0.0, "isotope": "87Sr", "quadrupole_coupling_size_MHz": 47.2, "highest_NQR_line_MHz": 7.87}, "Ca": {"Vzz_1e21_V_per_m2": 2.0, "asymmetry": 0.0, "isotope": "43Ca", "quadrupole_coupling_size_MHz": 1.97, "highest_NQR_line_MHz": 0.422}, "W1": {"Vzz_1e21_V_per_m2": -9.55, "asymmetry": 0.0}, "W2": {"Vzz_1e21_V_per_m2": -20.7, "asymmetry": 0.0}, "O1": {"Vzz_1e21_V_per_m2": 1.63, "asymmetry": 0.59, "Vzz_axis": "towards a neighbouring W", "isotope": "17O", "quadrupole_coupling_size_MHz": 1.01, "highest_NQR_line_MHz": 0.285}, "O2": {"Vzz_1e21_V_per_m2": 1.62, "asymmetry": 0.22, "Vzz_axis": "at 30° to its shortest bond (to W)", "isotope": "17O", "quadrupole_coupling_size_MHz": 1.0, "highest_NQR_line_MHz": 0.297}}}, "ground_state": {"method": "r²SCAN", "program": "dft", "energy_above_hull_meV_per_atom": 63, "magnetic_order": "none"}, "notes_on_the_results": {"notes": ["By Löwdin's projections, O1's p orbital along the axis of Vzz holds 1.57 electrons, and the two across it 1.65 each on average; O2's p orbital along the axis of Vzz holds 1.58 electrons, and the two across it 1.65 each on average. These counts move charge from anions to cations, so they compare only between sites with like neighbours, and to about 0.03 electron. In our tests an imbalance of under 0.2 electron followed the gradient poorly."]}, "run_times": {"this_property": ["r²SCAN single point with electric field gradients (12 atoms, 192 k-points): 15 s on 4 vCPUs (AMD EPYC).", "r²SCAN single point (12 atoms, 192 k-points): 18 s on 4 vCPUs (AMD EPYC).", "Together these used 2.2 vCPU-minutes."]}}